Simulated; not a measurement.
{"formula": "Ag6NbCl12", "space_group": "R-3", "property": "plasma frequency and Fermi velocity", "method": {"name": "r²SCAN+rVV10", "program": "The DFT code and BoltzTraP2 26.3.1", "known_error": "In our tests on 28 metals, its plasma frequencies missed the measured ones by 13% in the median and were mostly too high, most of all in the magnets Fe and FeSn, at 1.7 and 2.6 times the measured."}, "notes": ["BoltzTraP2 interpolated the bands from 742 irreducible k-points. The sums over the Fermi surface are at 300 K, without spin–orbit coupling. The plasma frequency is Drude's, unscreened. All electrons are taken to have one mean free path λ, which isn't calculated. Correlations that make electrons heavier are left out."], "caution": "The crystal's structure or ground state is in some doubt; see the notes after the results.", "structure": {"cell": {"a": 11.546, "c": 11.536}, "sites": [["Ag", "18f", 0.0167, 0.2495, 0.6261], ["Nb", "3a", 0, 0, 0], ["Cl", "18f", 0.0046, 0.2076, 0.3837], ["Cl", "18f", 0.0257, 0.1785, 0.8811]], "relaxed_in": "r²SCAN+rVV10", "starting_structure": "a calculated one from the Alexandria database"}, "values": {"plasma_frequency_eV": 1.02, "rms_fermi_velocity_1e5_m_per_s": 1.33, "resistivity_times_mean_free_path_1e-16_ohm_m2": 70.9, "lowest_plasma_frequency_eV": 0.33, "highest_plasma_frequency_eV": 1.22, "resistivity_times_mean_free_path_along_best_axis_1e-16_ohm_m2": 49.3, "resistivity_times_mean_free_path_along_worst_axis_1e-16_ohm_m2": 573}, "ground_state": {"method": "r²SCAN+rVV10", "program": "dft", "energy_above_hull_meV_per_atom": 30, "magnetic_order": "none"}, "notes_on_the_results": {"notes": ["The plasma frequency is 1.22 eV in the ab plane and 0.33 along c, with a root mean square of 1.02. On their own k-mesh, these sums have 0.52 states per eV and atom at the Fermi level.", "The resistivity times λ is 49.3 × 10⁻¹⁶ Ω m² in the ab plane and 573 along c, with a harmonic mean of 70.9.", "The remaining notes are on the crystal's structure and ground state.", "The ground state's Fermi level lies about 0.3 eV below a gap of about 0.9 eV, with 1 hole between them for every 19 atoms.", "By the formula's charges, there are holes on its Ag or its anions, which r²SCAN+rVV10 may spread too far. So the real crystal may have moments or a gap, as most other salts with such holes do in our calculations."]}, "run_times": {"this_property": ["r²SCAN+rVV10 single point with band energies, 8 runs (19 atoms, 5×5×5 k-mesh): from 17 s (bands at 32 k-points) to 63 s (bands at 320 k-points) on 16 vCPUs (Intel Xeon), summing to 6.4 min.", "BoltzTraP2, band interpolation and Boltzmann transport, 4 runs (19 atoms, 5 bands): from 2 s (32 irreducible k-points) to 3 s (742 irreducible k-points) on 4 vCPUs (AMD EPYC), summing to 11 s.", "Together these used 1.7 vCPU-hours."]}}